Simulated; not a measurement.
{"film": "amorphous In–Zn oxide (In:Zn = 2:1)", "defect": "one added H", "method": "Plane-wave PAW DFT in VASP 6.6.1, with the potentials In_d, Ga_d_GW, Zn, O and H, at 450 eV, in a periodic amorphous cell of about 72 metal atoms, made self-consistent at the one k-point (¼, ¼, ¼). Each run begins with a rough one in PBEsol, which in a charged cell gives a BRMIX warning, as it starts from neutral atoms. Every run is a single point at a structure that r²SCAN relaxed in our DFT code, in a cell that a learned potential had quenched. A defect's structure is a minimum from a search about one site. It needn't be the lowest there, nor its charge the stable one. The cell has one defect for about 100 O, and a uniform background cancels any charge. Its O are matched to the perfect film's by the least movement, which also names any vacant site, and a distance from the defect is from the nearest of that site and its H. r²SCAN and LAK are meta-GGAs, and HSE06 is a screened hybrid. A shift is a core electron's binding energy, as XPS sees it, less its element's mean in the perfect cell. An initial-state shift has no hole, and is that of the depth of r²SCAN's 1s level, for the metals too. A shift with the hole comes from the cost in total energy of taking an electron from one atom's O 1s, In 3d, Ga 2p or Zn 2p shell and out of the cell, while the valence electrons relax, without spin, and the atoms and the other core electrons are held. That cost less the 1s level's depth is set against its mean over eight O, or two atoms of that metal, drawn at random from the perfect cell, and the difference is added to the initial-state shift. A defect's cell is aligned with the perfect one on the levels of the half of the atoms that lie furthest from the defect. The atoms described are any hydroxyl's O, the nearest metal to any H on metal and, where electrons are trapped, the nearby metal or pair of metals whose spheres gain most s electrons in r²SCAN. Beside an H, those must also match the metals that hold the electrons in our DFT code. If that leaves no O or no metal, the most changed one is added, which is that within 4 Å whose 1s level the defect moves most, up or down. In, Ga and Zn count as bonded to O within 2.65, 2.35 and 2.5 Å, and to H within 2.45, 2.2 and 2.25, and H to O within 1.3.", "film's_making": "The film is modelled by 8 cubic, periodic and stoichiometric cells of 168 atoms, with no surface and no hydrogen of their own. A learned potential cooled each from a melt, at 30 K/ps from 1,900 to 700 K, at no pressure. Most compositions were cooled more slowly, but those like this one then tend to crystallise. r²SCAN relaxed the cells to zero pressure, though a cube keeps a shear stress of about 1 GPa, and aged them: it put a vacancy (neutral, and +2) or a proton at each O, or a hydride beside each metal atom, relaxed, undid that and relaxed again, and kept any form that was over 0.04 eV lower with no O–O or metal–metal bond. A wider search can still find lower ones. A sputtered or ALD film isn't made so, and its structure may differ.", "known_errors": "An initial-state shift can have the wrong sign beside a defect: in our first 450 or so defects, r²SCAN's hole added 0.4 to 1.0 eV at a hydroxyl, and took 0.3 to 1.0 eV from a metal with trapped electrons, 0.2 ± 0.1 from a hydride's metal and 0.1 ± 0.2 from an O beside a vacancy. Beside a charged defect that was alone, with no free carriers, the shifts would be roughly 0.2 eV higher for each positive charge and lower for each negative one, which can be 100% of them, and that isn't added. The few drawn atoms leave the zero of the shifts with a hole unsure by about 0.04 eV, or 8% of a shift of 0.5 eV. In five defects' cells, a cutoff of 600 eV or four k-points moved r²SCAN's shifts by at most 0.01 eV, or 2% of their mean size. Between gases, such shifts were within about 5% of those of PySCF with all electrons, though each metal had only two or three gases. No larger cell was tried, and no second code has repeated a film.", "lab_check": "Against hydroxyls' measured O 1s shifts in eight crystalline hydroxides and oxyhydroxides, r²SCAN's were 14% (0.16 eV) off on average, mostly too small, which passes our bar of 25%. LAK's and HSE06's were 12% off. In amorphous InGaZnO₄, ZnGa₂O₄ and ZnAl₂O₄, seven separations of O 1s from a metal's line, less the same in that metal's own oxide, were 92% (0.23 eV) off in r²SCAN, which misses that bar, though the sources themselves scatter by 0.1 to 0.3 eV. The shifts of metal–metal bonds in GaSe and InSe had the right sign and were 33% too small, but are too few for a test. No shift at a vacancy or a hydride was checked.", "series": "XPS shifts: added H atoms in amorphous In–Zn oxide (In:Zn = 2:1)", "cell": {"name": "cell 7, site 121", "atoms_with_no_defect": "In48 Zn24 O96", "side_Å": 13.01, "film's_density_g/cm³": 6.48}, "charge": "−1", "hydrogen_is": "a hydroxyl", "atoms_within_4_Å_of_the_defect_or_described_below,_by_their_numbers_in_this_cell,_xyz_in_Å": "H 168: 0.00 0.00 0.00; O 128: 0.44 0.81 -0.31; O 143: -0.87 -1.77 0.39; O 156: 1.07 -0.22 2.14; Zn 54: 1.75 1.46 1.01; O 109: -1.96 0.16 -1.70; Zn 56: -0.60 1.50 -2.11; In 24: 2.21 0.10 -1.55; In 47: -2.83 -0.99 -0.13; In 32: -0.32 -1.85 2.35; O 150: 0.51 0.19 -3.02; Zn 50: -1.01 -1.17 -2.93; O 148: -2.91 0.01 1.82; Zn 68: -0.03 0.91 3.37; O 113: 2.70 2.11 -0.73; O 121: -0.66 3.27 -1.42; In 41: -0.85 -3.49 -0.88; Zn 52: 2.36 -2.46 -1.63; O 153: 1.35 3.47 1.41", "about_this_form": ["This form is a minimum in r²SCAN, but not in HSE06. Relaxing it in HSE06 in our DFT code led to another structure, with a move of 0.7 Å. All values here, HSE06's included, are at r²SCAN's structure.", "In r²SCAN this form's highest filled level lies over the conduction edge or within 0.3 eV of it, so in a larger cell the band may take its electrons.", "Its H is bonded as at charge +1, and metals nearby trap the two further electrons. Except in Ga-rich films with no In, such forms nearly always lie over their site's form at +1 in HSE06, even with the Fermi level at the conduction edge.", "The film doesn't go back once this defect is undone, so its changes include a lasting rearrangement."], "atoms": [{"line": "O 1s of atom 128", "is": "a hydroxyl's O", "neighbours_(and_how_many_O_each_metal_has)": "Zn at 1.98 Å (5 O), Zn at 2.19 Å (5 O), In at 2.28 Å (4 O); H at 0.976 Å", "from_the_defect_Å": 0.98, "in_the_perfect_film": "Zn at 2.01 Å (4 O), Zn at 2.02 Å (5 O), In at 2.12 Å (5 O), In at 2.38 Å (6 O)", "moved_from_there_Å": 2.77, "initial-state_shift_in_r²SCAN_eV": 0.14, "of_which_the_change_from_the_perfect_film_eV": 0.29, "shift_with_the_hole_eV": {"r²SCAN": 0.87, "LAK": 0.95, "HSE06": 0.82}}, {"line": "In 3d of atom 24", "is": "a metal with a share of the trapped electrons", "neighbours": "O at 2.20, 2.23, 2.25 and 2.28 Å; nearest metal Zn at 2.56 Å", "from_the_defect_Å": 2.7, "in_the_perfect_film": "O at 2.07, 2.11, 2.12, 2.12 and 2.50 Å; nearest metal Zn at 2.81 Å", "moved_from_there_Å": 1.94, "s_electrons_gained_in_r²SCAN": 0.15, "initial-state_shift_in_r²SCAN_eV": 0.14, "of_which_the_change_from_the_perfect_film_eV": -0.17, "shift_with_the_hole_eV": {"r²SCAN": -0.38, "LAK": -0.38, "HSE06": -0.43}}, {"line": "Zn 2p of atom 52", "is": "a metal with a share of the trapped electrons", "neighbours": "O at 1.90, 2.07 and 2.13 Å; nearest metal In at 2.56 Å", "from_the_defect_Å": 3.78, "in_the_perfect_film": "O at 1.99, 2.02, 2.13, 2.14 and 2.20 Å; nearest metal In at 2.81 Å", "moved_from_there_Å": 1.04, "s_electrons_gained_in_r²SCAN": 0.1, "initial-state_shift_in_r²SCAN_eV": 0.53, "of_which_the_change_from_the_perfect_film_eV": 0.27, "shift_with_the_hole_eV": {"r²SCAN": -0.06, "LAK": -0.12, "HSE06": -0.11}}], "other_atoms_within_4_Å": {"columns": "the atom (and its neighbours), its distance from the defect in Å, its initial-state shift in r²SCAN, and the change in that from the perfect film, in eV", "rows": ["O 143 (In3) 2.01 -0.22 0.30", "O 156 (In2Zn2) 2.40 -0.14 0.02", "Zn 54 (5 O, was 4 O) 2.50 0.16 0.06", "O 109 (In2Zn2) 2.60 -0.02 0.17", "Zn 56 (5 O, was 4 O) 2.66 -0.14 -0.19", "In 47 (6 O) 3.00 -0.24 0.10", "In 32 (5 O) 3.01 0.15 0.45", "O 150 (In2Zn2, was InZn3) 3.07 -0.10 -0.05", "Zn 50 (4 O, was 5 O) 3.31 -0.06 0.04", "O 148 (InZn2) 3.43 -0.05 0.10", "Zn 68 (4 O) 3.49 0.38 0.41", "O 113 (In2Zn2, was InZn2) 3.51 0.04 0.30", "O 121 (In2Zn) 3.63 -0.06 -0.01", "In 41 (6 O) 3.70 -0.18 0.01", "O 153 (In4Zn, was In4) 3.98 0.24 0.49"]}, "initial-state_shifts_in_r²SCAN_of_the_cell's_95_O_other_than_a_hydroxyl's": {"mean_change_from_the_perfect_film_of_the_8_within_4_Å_eV": 0.17, "greatest_eV": {"here": 0.81, "at_the_same_sites_in_the_perfect_film": 0.89}, "number_over_+0.8_eV": {"here": 1, "at_the_same_sites_in_the_perfect_film": 1}}, "rough_addition_to_the_shifts_beside_the_defect_if_it_were_alone,_with_no_background_or_free_carriers,_as_a_point_charge_in_the_film's_calculated_static_permittivity_eV": -0.18, "mean_seconds_for_one_hole_on_16_vCPUs,_with_the_last_two_starting_from_r²SCAN's_orbitals": {"the start in PBEsol": 233, "r²SCAN": 477, "LAK": 499, "HSE06": 2307}, "run_times": ["r²SCAN ground state, with core levels and field gradients, in VASP, 2 runs (168 to 169 atoms): 639 to 723 s each on 16 vCPUs (AMD EPYC, Intel Xeon).", "single points with a core hole in r²SCAN, then LAK, then HSE06, in VASP, 3 runs (169 atoms): 2,947 to 4,057 s each on 16 vCPUs (AMD EPYC, Intel Xeon).", "LAK ground state, with core levels and field gradients, in VASP (169 atoms): 657 s on 16 vCPUs (AMD EPYC).", "HSE06 ground state, with core levels and field gradients, in VASP (169 atoms): 3,341 s on 16 vCPUs (AMD EPYC)."]}